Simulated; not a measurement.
{"fragment": "CH3CHCH2", "formula": "C3H6", "face": "γ-TiAl(110)", "about": "Part of a network of reactions for the thermal atomic layer deposition of TiAl on itself. The slab was cut from the crystal at rev-vdW-DF2's lattice (a = 2.808, c = 4.064 Å), and is 8.4 Å thick, with its lowest 57% of atoms held and Al outermost. Its indices are those of the usual four-atom cell, whose a is √2 times that one. In rev-vdW-DF2 it had the lowest surface energy, by only 1 to 3%, of 8 endings of 5 low-index faces that aren't polar, each in its smallest cell, at chemical potentials midway between those of the film's equilibria with its two neighbouring solids. In rev-vdW-DF2's tests of this slab with Cl, CO and an adatom, a finer k-mesh than the energies' moved an energy of adsorption by up to 0.02 eV (1.3%), a wider cell (where the site was the same) by 0.02 eV (1.4%), and more held layers by 0.09 eV (6.0%), where the percentages are of those energies' mean size. The film is taken to be this form of the crystal, though it may grow in another, or be amorphous. The clean slab has no moment in rev-vdW-DF2, but r²SCAN+rVV10 has a magnetic state that is 5 meV an atom lower, which isn't used.", "method": "Plane-wave PAW DFT. rev-vdW-DF2 made the structures and vibrations, from starts that learned potentials proposed, and r²SCAN+rVV10, optB88-vdW and RPBE are single points on those structures. optB88-vdW is close kin to rev-vdW-DF2, so their agreement shows little, and RPBE has no dispersion, so it binds large fragments too weakly. A star marks what is adsorbed. Each fragment is alone in its cell on a clean face, where a film that grows is crowded and rough. Energies are electronic, with no zero-point energy unless they say so. The slab is Al48Ti36, with its lowest 48 atoms held, in a cell of 1.37 nm² by 25 Å, with a dipole correction. Its k-mesh is 2×2 shifted for structures and 3×3 for energies, which are extrapolated from a Gaussian smearing of 0.2 eV. Each energy had a search for lower electronic states. rev-vdW-DF2's also tested for a magnet, and the other methods have spin only where it found one. Free molecules and solids were relaxed in rev-vdW-DF2 too, in cells and meshes of their own, and each method has one cutoff for them and the slab. Atoms count as bonded within 1.22 times the sum of their covalent radii plus 0.1 Å, and hollows of different stacking aren't told apart. Wavenumbers are with the slab held still, so by the reduced mass the stretch of a bond to one of its atoms is too low, by up to about half where that atom is much the lighter.", "search": "The learned potential PET-MAD relaxed 112 starts, which were made by docking it at random sites. It then tried 64 changes to the lowest. Another learned potential relaxed 144 more starts. DFT relaxed 5 of the proposed structures.", "known_errors": ["Against 9 binding energies of H, O and small molecules on Ru, Rh and Ir, derived from measurements, the mean absolute error was 0.33 eV (29% of the mean size) in rev-vdW-DF2, 0.49 (43%) in r²SCAN+rVV10, 0.33 (29%) in optB88-vdW and 0.29 (25%) in RPBE. In rev-vdW-DF2, all of them were too strong. RPBE's error is mostly that of NH₃ and two alkanes, which it binds too weakly or not at all. In rev-vdW-DF2, 7 differences between them of over 0.2 eV (0.61 on average) were 25% off, and 100% had the right sign. So rev-vdW-DF2 missed our pass mark (0.2 eV and 25%, with differences under 50% off and 85% right in sign). Trends between faces are barely tested. No measured case had a halogen, a precursor or a large ligand, or was on Mo or a compound.", "A random 75 early fragments were searched again, about three times as hard and from another seed. In rev-vdW-DF2 that found a state over 0.1 eV lower (3% of a mean formation energy) in 6 of them, by at most 0.8 eV. The larger ones among them had had about 50 to 65 starts on PET-MAD, where later ones have 112."], "adsorption_energy_eV": {"reaction": "CH3CHCH2(g) → CH3CHCH2*", "rev-vdW-DF2": -0.41, "r²SCAN+rVV10": -0.45, "optB88-vdW": -0.45, "RPBE": 0.08, "range": "0.53 eV, 153% of their mean size (0.04 eV without RPBE)", "signs": "differ, but only by RPBE's"}, "formation_energy_eV": {"reaction": "3 CH4(g) → CH3CHCH2* + 3 H2(g)", "rev-vdW-DF2": 2.43, "r²SCAN+rVV10": 2.72, "optB88-vdW": 2.35, "RPBE": 3.12, "range": "0.77 eV, 29% of their mean size (0.37 eV without RPBE)", "signs": "agree"}, "desorption": {"about": "Whole, by detailed balance with an ideal gas, assuming that every collision sticks with no barrier, on 15 sites a nm². It may react sooner. The adsorbate's atoms vibrate harmonically on a rigid slab, with imaginary modes and those under 50 cm⁻¹ raised to that, which understates the entropy of what is loosely bound.", "°C": [200, 300, 400], "rev-vdW-DF2_zero_point_change_on_adsorbing_eV": 0.02, "free_energy_of_adsorption_at_10_Pa_eV": {"rev-vdW-DF2": [0.74, 0.97, 1.19], "r²SCAN+rVV10": [0.7, 0.93, 1.15], "optB88-vdW": [0.7, 0.93, 1.15]}, "log10_rate_constant_per_s": {"rev-vdW-DF2": [12.0, 12.6, 12.9], "r²SCAN+rVV10": [11.6, 12.2, 12.6], "optB88-vdW": [11.6, 12.2, 12.6], "range": [0.4, 0.4, 0.3]}, "unbound_at_this_structure_or_too_weakly_bound_for_a_rate_in": ["RPBE"]}, "in_rev-vdW-DF2": {"bonded": "no bond to the slab", "bonds_to_the_slab_Å": "none, and the nearest contact is 2.66 Å", "own_bonds_Å": {"C1–H2": 1.09, "C1–H3": 1.09, "C1–C4": 1.35, "C4–H5": 1.1, "C4–C6": 1.49, "C6–H7": 1.1, "C6–H8": 1.1, "C6–H9": 1.1}, "bader_charge_e": -0.07, "bader_charges_e": {"C1": -0.18, "H2": 0.04, "H3": 0.03, "C4": -0.06, "H5": 0.03, "C6": 0.02, "H7": 0.0, "H8": 0.02, "H9": 0.02}, "work_function_eV": {"clean": 4.29, "with_it": 3.92}, "largest_move_of_a_slab_atom_Å": 0.1, "wavenumbers_cm-1": "21 53 69 74 132 151 210 414 606 892 907 914 974 1019 1158 1278 1349 1390 1413 1432 1602 2910 2965 3006 3032 3036 3123", "poses_and_their_eV_above_it_on_the_structures_mesh": [["no bond to the slab", 0.0], ["no bond to the slab", 0.03], ["C to 1 Al and 2 Ti; H to 1 Ti (×2); C to 1 Al", 0.28]], "structure_Å": "C1 0.00 0.00 2.67; H2 -0.55 0.93 2.51; H3 -0.59 -0.92 2.75; C4 1.33 -0.01 2.89; H5 1.88 0.94 2.82; C6 2.14 -1.22 3.22; H7 1.52 -2.12 3.26; H8 2.63 -1.09 4.19; H9 2.94 -1.37 2.47"}, "run_times": ["a search for a fragment's poses with the learned potential PET-MAD (93 atoms): 416 s on 16 vCPUs (AMD EPYC).", "relaxations with a learned potential, and not DFT (93 atoms): 19 s on one shared H100.", "rev-vdW-DF2 relaxation of a slab, 6 runs (84 to 93 atoms): 24 to 454 s each on 16 vCPUs (AMD EPYC, Intel Xeon).", "rev-vdW-DF2 single point on a slab, with a search for lower electronic states, 3 runs (84 to 93 atoms): 22 to 1,057 s each on 16 vCPUs (AMD EPYC, Intel Xeon).", "r²SCAN+rVV10 single point on a slab, with a search for lower electronic states, 2 runs (84 to 93 atoms): 85 to 175 s each on 16 vCPUs (AMD EPYC).", "optB88-vdW single point on a slab, with a search for lower electronic states, 2 runs (84 to 93 atoms): 35 to 61 s each on 16 vCPUs (AMD EPYC).", "RPBE single point on a slab, with a search for lower electronic states, 2 runs (84 to 93 atoms): 26 to 72 s each on 16 vCPUs (AMD EPYC, Intel Xeon).", "rev-vdW-DF2 force constants of an adsorbate by finite differences in the DFT code, 2 runs (93 atoms): 443 to 468 s each on 16 vCPUs (AMD EPYC)."]}